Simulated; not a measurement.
{"formula": "CsRb2Te2", "space_group": "Cmcm", "property": "relaxed structure and formation energy", "method": {"name": "r²SCAN+rVV10", "program": "dft"}, "notes": ["The values with spin–orbit coupling rest on a further run, with no atom moved. All the others leave it out.", "The hull is built from a list of measured and predicted phases of these elements, in the same method. Most of those were relaxed by a learned potential and then loosely by DFT, which in a few left the potential's cell as it was.", "A label such as Rb1 counts that element's sites, in the structure's order.", "The formation energy is relative to bcc Cs, bcc Rb and trigonal Te."], "caution": "Some of these results are doubtful; see the notes after them.", "structure": {"cell": {"a": 5.527, "b": 30.32, "c": 5.757}, "sites": [["Cs", "4c", 0, 0.1404, 0.25], ["Rb", "4c", 0, 0.4439, 0.25], ["Rb", "4c", 0, 0.7485, 0.25], ["Te", "4c", 0, 0.016, 0.25], ["Te", "4c", 0, 0.3238, 0.25]], "relaxed_in": "r²SCAN+rVV10", "before_relaxation": {"source": "a calculated one from the Alexandria database", "space_group": "P2_1/m", "cell": {"a": 5.664, "b": 5.85, "c": 15.614, "beta": 100.41}, "sites": [["Cs", "2e", 0.1421, 0.25, 0.2785], ["Rb", "2e", 0.4429, 0.25, 0.8883], ["Rb", "2e", 0.7494, 0.25, 0.4983], ["Te", "2e", 0.0147, 0.25, 0.0314], ["Te", "2e", 0.3232, 0.25, 0.6469]]}}, "values": {"formation_energy_eV_per_atom": -1.096, "energy_above_hull_meV_per_atom": 75, "cohesive_energy_eV_per_atom": 2.59, "band_gap_eV": 0.0, "states_at_fermi_level_per_eV_per_atom": 0.07, "unenhanced_sommerfeld_coefficient_mJ_per_K2_per_mol_of_atoms": 0.17, "density_g_per_cm3": 3.85, "volume_Å3_per_atom": 48.24, "magnetic_order": "none", "formation_energy_with_spin_orbit_eV_per_atom": -1.092, "band_gap_with_spin_orbit_eV": 0.0, "states_at_fermi_level_with_spin_orbit_per_eV_per_atom": 0.07, "dimensions_of_bonding": 3, "is_polar": false, "nearest_neighbours_Å": {"Te–Te": 3.04, "Rb–Te": 3.52, "Cs–Te": 3.77}, "neighbours": {"Cs": "5 Te (1 at 3.77 and 4 at 4.14 Å) [CsTe₅ square pyramid]", "Rb1": "7 Te (2 at 3.52, 1 at 3.64 and 4 at 4.17 Å)", "Rb2": "4 Te (2 at 3.58 and 2 at 3.62 Å) [RbTe₄ tetrahedron, angles 101 to 113°]", "Te1": "2 Te at 3.04 Å (143° apart), 6 Rb (2 at 3.52 and 4 at 4.17 Å) and 1 Cs at 3.77 Å", "Te2": "5 Rb (2 at 3.58, 2 at 3.62 and 1 at 3.64 Å) and 4 Cs at 4.14 Å"}, "shortest_distances_of_other_pairs_Å": {"Rb–Rb": 3.99}, "lowest_mixture_of_other_formulas": [{"formula": "Rb5Te3", "space_group": "I4/m", "share_of_atoms": 0.533, "formation_energy_eV_per_atom": -1.175, "structure_is_by_analogy": true}, {"formula": "Cs2Te2", "space_group": "Pbam", "share_of_atoms": 0.267, "formation_energy_eV_per_atom": -1.103, "structure_is_from": "the Materials Project"}, {"formula": "CsRbTe", "space_group": "Pnma", "share_of_atoms": 0.2, "formation_energy_eV_per_atom": -1.248, "structure_is_from": "Alexandria"}], "energy_above_that_mixture_meV_per_atom": 75}, "notes_on_the_results": {"notes": ["DFT reaches this structure both by itself and after a learned potential has taken the relaxation's first steps. No distortion of lower symmetry was looked for, except any that an order of spins or orbitals brings, so the crystal may be unstable against one.", "The states at the Fermi level are averaged over about 0.1 eV. Its bands overlap so little that this average may be what gives it most of them, so they and the Sommerfeld coefficient are only rough.", "The crystal's relaxation began in space group P2_1/m with 10 atoms in the primitive cell, and ended within 0.03 Å of the higher symmetry of space group Cmcm.", "Another structure of this formula, one from Alexandria in space group P2_1/m, is level with the crystal, and has nearly the same volume.", "Weak moments appear on a coarse mesh of k-points, but not on the finest.", "Any gap is under 0.05 eV, as the valence and conduction bands touch or nearly do.", "With spin–orbit coupling it has no gap, as the valence and conduction bands overlap by at least 0.02 eV. Without it there is none, as they overlap by at least 0.02 eV. The two overlaps come from different k-points, so a change in them needn't all be the coupling's.", "Its bands, in r²SCAN+rVV10, touch or overlap only slightly, and that functional can close a real gap."], "on_the_method": {"known_error": "On compounds with a large volume per atom in our tests, it missed measured formation enthalpies by 0.06 eV per atom and volumes by 1.7% on average. Its competing phases and elements may have used any of our builds. Put on one zero, their energies agreed within 0.13 meV per atom in nine of ten, but about one magnetic run in fifty ended in another state."}}, "run_times": {"relaxation_and_ground_state": ["The learned potential PET-MAD, first guess at the structure, which DFT may not use (10 atoms): 14 s on 4 vCPUs (Intel Xeon).", "r²SCAN+rVV10 single point, 3 runs (10 atoms): from 24 s (72 k-points, light settings) to 31 s (24 k-points, spin-polarised) on 4 vCPUs (Intel Xeon), summing to 84 s.", "r²SCAN+rVV10 single point, 2 runs (10 atoms, 72 k-points, spin-polarised, light settings): 5 to 12 s each on 16 vCPUs.", "r²SCAN+rVV10 relaxation, 6 runs (10 atoms): from 22 s (40 k-points, spin-polarised, 5 steps) to 73 s (210 k-points, spin-polarised, 5 steps) on 16 vCPUs (Intel Xeon), summing to 4.4 min.", "r²SCAN+rVV10 single point with band energies, 3 runs (10 atoms, 96 k-points): from 13 s (bands at 24 k-points) to 32 s (bands at 164 k-points) on 16 vCPUs (Intel Xeon), summing to 59 s.", "r²SCAN+rVV10 single point with density of states (10 atoms, 50 k-points, 400-point k-mesh for the density of states): 16 s on 16 vCPUs (Intel Xeon).", "r²SCAN+rVV10+SOC single point with density of states (10 atoms, 50 k-points, 400-point k-mesh for the density of states): 55 s on 16 vCPUs (Intel Xeon).", "r²SCAN+rVV10+SOC single point with band energies (10 atoms, 50 k-points, bands at 12 k-points): 25 s on 16 vCPUs (Intel Xeon).", "Together these used 2.1 vCPU-hours."]}}